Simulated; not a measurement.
{"formula": "Cu2MgSiS4", "space_group": "Pmn2_1", "property": "relaxed structure and ground state", "method": {"name": "r²SCAN", "program": "VASP 6.6.1", "in_general": "The crystal is relaxed with density functional theory in VASP, a plane-wave PAW code, using r²SCAN, a meta-GGA functional, with spin. DFT starts from a learned potential's guess (PET-MAD or PET-OMat) where that lies near the starting structure, and from the starting structure too where the guess goes far. A few collinear magnetic orders are tried wherever a moment survives, and the relaxation keeps the starting symmetry unless such an order lowers it. All this is at 0 K, for perfectly ordered crystals, without zero-point energy, spin–orbit coupling, a Hubbard U or long-range dispersion forces. VASP gives the energies, forces and stresses, and our own optimiser moves the atoms and the cell, with the stress corrected for the finite cutoff."}, "values": {"volume_Å3_per_atom": 18.59, "density_g_per_cm3": 3.44, "formation_energy_eV_per_atom": -0.853, "cohesive_energy_eV_per_atom": 4.09, "band_gap_eV": 2.22, "least_direct_gap_eV": 2.22, "magnetic_order": "none"}, "structure": {"cell": {"a": 7.538, "b": 6.399, "c": 6.166}, "sites": [["Cu", "4b", 0.2481, 0.1764, 0], ["Mg", "2a", 0, 0.3435, 0.4903], ["Si", "2a", 0, 0.6778, 0.9921], ["S", "2a", 0, 0.3584, 0.8892], ["S", "2a", 0, 0.6947, 0.339], ["S", "4b", 0.2284, 0.8375, 0.8693]], "relaxed_in": "r²SCAN", "starting_structure": "a measured one from the Crystallography Open Database", "before_relaxation": {"space_group": "Pmn2_1", "cell": {"a": 7.563, "b": 6.448, "c": 6.179}, "sites": [["Cu", "4b", 0.2474, 0.1775, 0], ["Mg", "2a", 0, 0.3456, 0.4927], ["Si", "2a", 0, 0.6773, 0.9934], ["S", "2a", 0, 0.3632, 0.8857], ["S", "2a", 0, 0.6917, 0.3361], ["S", "4b", 0.2286, 0.8357, 0.8725]]}}, "measured": ["Measured at an unlisted temperature: a = 7.563 Å, b = 6.448 Å and c = 6.179 Å (Liu et al., Journal of Solid State Chemistry, 2013; COD 1562593). The relaxed volume is 1.3% smaller. In the measured cell, the relaxed fractional coordinates put every atom within 0.04 Å of its measured place."], "notes_on_the_results": {"notes": ["Relaxed Cu₂MgSiS₄: space group Pmn2_1, 16 atoms in the primitive cell, 18.59 Å³ per atom, 3.44 g/cm³", "Neighbours: Cu has 4 S at 2.29 to 2.32 Å [CuS₄ tetrahedron, angles 104 to 112°]. Mg has 4 S (1 at 2.43, 1 at 2.46 and 2 at 2.47 Å) [MgS₄ tetrahedron]. Si has 4 S at 2.14 Å [SiS₄ tetrahedron]. S1 has 1 Si at 2.14 Å, 2 Cu at 2.31 Å and 1 Mg at 2.46 Å. S2 has 1 Si at 2.14 Å, 2 Cu at 2.30 Å and 1 Mg at 2.43 Å. S3 has 1 Si at 2.14 Å, 2 Cu at 2.29 and 2.32 Å and 1 Mg at 2.47 Å. The shortest Cu–Mg distance is 3.61 Å, Cu–Si 3.70 Å, Cu–Cu 3.74 Å and Mg–Si 3.74 Å.", "Formation energy: −0.853 eV per atom, from fcc Cu (space group Fm-3m), hcp Mg (space group P6_3/mmc), Si (space group Fd-3m) and orthorhombic S₈ (space group Fddd).", "Magnetism: no moments survive from a start with parallel spins.", "Band gap (r²SCAN): 2.22 eV, direct, at Γ."]}, "run_times": {"this_calculation": ["VASP, r²SCAN single point, 2 runs (16 atoms): 4.0 min (3×3×3 k-mesh, spin-polarised, light settings) and 5.9 min (72 k-points) on 4 vCPUs (AMD EPYC).", "The learned potential PET-OMat, finite-difference Hessian to precondition DFT's relaxation (16 atoms): 12 s on 4 vCPUs (AMD EPYC).", "VASP, r²SCAN relaxation (16 atoms, 3×3×3 k-mesh, 3 steps): 2.2 min on 16 vCPUs (AMD EPYC).", "VASP, r²SCAN single point with band energies (16 atoms, 36 k-points, bands at 76 k-points): 3.8 min on 16 vCPUs (AMD EPYC).", "Together these used 2.3 vCPU-hours."]}}